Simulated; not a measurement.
{"material": "amorphous SiO₂/largely crystalline HfO₂ with an oxide layer of In, at 10.9×10¹⁴ cations/cm²", "family": "thinner and thicker dipole layers between amorphous silica and largely crystalline hafnia", "design": {"dopant": "In", "codopant": null, "share": 50, "cations": 12}, "added_cations_1e14_per_cm2": {"In": 10.88}, "method": "Learned potentials made this structure. NEP89 quenched the two films, and PET-MAD relaxed them, and then, with every mass set to 25 u, melted the middle of the stack at 5000 K, held it at 3200 K for 4.5 ps, cooled it to 1400 K in 9 ps and then to 100 K, and relaxed it. r²SCAN at 500 eV (PAW, Γ point, dipole correction) then relaxed it for up to 12 steps, towards 0.12 eV/Å. Atoms tagged 0 stayed where the potentials put them, and those tagged 2 moved as one body. The undoped stacks' and crystalline oxides' values were calculated beforehand in the DFT code, with the same PAW files. A threshold shift is the vacuum step of a blank, which is the same stack with a layer of HfO₂, less this stack's. The blank's layer has as many cations as this one. What HSE06 adds to the blank is taken from a blank with eight. No cell was tested for whether bonds still join the silica to the hafnia.", "check_against_measurements": "At this dose the method failed its check. With La, Al and Y, mean shifts from the blank were 0.37 V off, where predicting no shift gives 0.29, though the three came out in the measured order. From the stack with no layer, which wasn't the check's zero, they were 0.20 V off. The measured values were interpolated or scaled from other doses, and the other elements and quantities are unchecked at this one. No measured shift was compared for In.", "limits": "There is no silicon channel, gate metal or fixed charge, and the layer was put at the interface by hand. The potentials have no explicit long-range electrostatics. PET-MAD's energies favour large dipoles more than r²SCAN's do, so it probably exaggerates differences between layers. The slab's free faces can set its gap. The melt's height is fixed by an assumed volume for each oxide, which the added thickness mostly repeats.", "note": "This is one small glass. Its step scatters from glass to glass by 0.6 to 1.2 V, depending on the layer, so only the mean of many is a prediction. A state's shares are as the DFT code divides it among the atoms, and another division would give other shares.", "zero_of_the_shifts": "The blank only adds HfO₂ to HfO₂, which should shift nothing, yet its vacuum step lies 0.41 ± 0.05 V from that of the stack with no layer, for an unknown cause. So the zero of these shifts is unsure by about that much, and those from the blank were mostly more negative than the measured ones. This layer's mean shift is negative from the blank and positive from the stack with no layer, so the calculation doesn't show which way it moves a threshold.", "threshold_shift_of_all_cells_V": {"mean": -0.212, "standard_error": 0.07, "cells": 126, "mean_from_the_stack_with_no_layer": 0.197}, "r2SCAN": {"vacuum_step_hafnia_less_silica_eV": -1.881, "slab_gap_eV": 2.811, "highest_filled_state_shares": {"O": 0.95, "Si": 0.02, "Hf": 0.0, "In": 0.02}, "lowest_empty_state_shares": {"O": 0.55, "Si": 0.02, "Hf": 0.03, "In": 0.4}, "threshold_shift_V": 0.852, "largest_force_left_eV_per_angstrom": 0.089, "dopants": {"In": {"effective_coordination_number": 4.77, "oxygen_bond_angstrom": 2.119, "share_of_its_oxygens_on_Si": 0.39, "share_of_its_oxygens_on_Hf": 0.55}}, "Si_O_Si_bridges": 40, "oxygens_on_one_Si": 16, "O_O_bonds": 0}, "structure_from_the_learned_potentials": {"cell_angstrom": [10.5, 10.5, 30.0], "elements": "O Si O Si O O Si Si O Si O Si O O O O Si O O O O Si Si O O O Si O O O O O Si O O O O Si O O O O Si O O Si Si Si O O O Si O O Si O O O O O O Si Si O O O O O Si Si Si Si O Hf O O Hf O O O Hf Hf O O O Hf O Hf O Hf O O Hf O O O O Hf O O O O O Hf Hf O O Hf Hf O O Hf Hf O Hf O O Hf O O O O O O O O Hf O Hf O Hf O O O O O O Hf O O O Hf Hf Hf O O O O O O In In O In O O In O O O O In O In O In O In In In O O In In", "tags": "001110000111110001010111100110010101011101101011111100110110000000000011112222222112121111212222121111112121222222222121111222211122121211112111111111111111111111111111111111", "positions_angstrom": [[10.264, 2.8, 5.382], [2.263, 7.018, 6.926], [4.334, 5.055, 12.733], [5.579, 5.963, 13.314], [3.221, 8.071, 15.87], [3.798, 2.827, 8.171], [10.419, 5.594, 7.422], [8.931, 3.667, 5.89], [3.517, 6.931, 5.923], [0.772, 4.243, 15.958], [5.136, 1.649, 10.052], [3.809, 2.488, 9.746], [7.518, 1.072, 9.846], [3.142, 9.27, 10.304], [2.628, 7.058, 8.507], [5.298, 7.05, 7.747], [6.586, 6.3, 8.339], [5.383, 7.518, 13.198], [7.691, 7.498, 8.404], [8.706, 6.255, 10.496], [1.378, 5.684, 6.743], [1.719, 0.522, 13.824], [4.483, 9.054, 15.952], [9.557, 2.441, 9.947], [0.763, 10.381, 10.929], [4.754, 1.205, 6.23], [3.985, 2.627, 6.567], [5.94, 9.774, 10.941], [2.772, 0.086, 12.608], [5.816, 10.239, 8.2], [1.142, 0.468, 6.012], [10.138, 4.17, 14.755], [9.658, 3.0, 8.452], [0.515, 9.987, 14.135], [2.437, 2.69, 6.018], [1.768, 4.977, 11.956], [10.167, 6.987, 8.198], [7.403, 5.31, 10.927], [3.7, 3.918, 10.485], [6.95, 5.537, 12.474], [7.506, 3.908, 5.104], [1.048, 7.896, 10.291], [6.071, 0.344, 9.746], [3.308, 9.922, 7.322], [2.227, 5.472, 19.103], [5.055, 7.336, 6.16], [0.38, 9.311, 9.786], [9.014, 7.363, 9.311], [6.28, 5.771, 9.841], [5.051, 9.986, 14.755], [9.32, 8.893, 9.779], [3.297, 5.138, 11.477], [1.452, 8.335, 6.418], [1.031, 9.946, 8.418], [2.632, 7.719, 9.991], [2.647, 1.484, 10.282], [5.306, 8.948, 5.936], [3.425, 6.637, 10.872], [7.546, 3.718, 10.722], [5.923, 6.235, 5.294], [10.247, 4.506, 8.604], [1.723, 9.815, 6.997], [6.281, 4.722, 5.866], [6.855, 5.044, 7.355], [4.933, 3.802, 5.938], [8.547, 2.899, 7.273], [9.44, 5.187, 6.2], [0.447, 2.175, 7.867], [0.943, 2.064, 6.297], [4.836, 10.209, 6.894], [2.393, 0.067, 11.028], [8.192, 2.211, 10.792], [4.272, 5.32, 20.851], [0.865, 9.427, 19.162], [0.716, 6.363, 24.832], [0.711, 8.804, 24.894], [9.466, 2.417, 24.471], [2.462, 6.412, 22.874], [4.211, 6.362, 24.831], [2.463, 1.164, 22.89], [2.462, 7.658, 24.463], [4.03, 4.045, 19.208], [9.442, 10.397, 19.249], [9.462, 9.137, 23.081], [9.489, 5.317, 19.082], [5.965, 2.416, 24.471], [4.227, 0.082, 21.259], [5.907, 1.596, 20.85], [8.208, 8.259, 17.612], [6.046, 6.729, 20.637], [5.959, 6.416, 22.873], [2.574, 1.08, 15.055], [0.715, 4.999, 23.356], [2.463, 3.882, 23.074], [7.714, 8.805, 24.896], [0.713, 3.561, 24.89], [7.688, 0.031, 21.182], [9.463, 7.66, 24.464], [0.778, 5.267, 21.213], [4.235, 7.856, 21.03], [7.652, 0.32, 17.346], [5.847, 8.227, 19.138], [4.143, 2.629, 20.932], [2.474, 6.766, 20.712], [4.213, 10.251, 23.372], [0.732, 0.047, 21.159], [9.466, 6.412, 22.877], [0.67, 3.993, 19.585], [7.714, 10.252, 23.374], [5.964, 3.887, 23.076], [7.714, 1.119, 24.849], [2.464, 2.414, 24.472], [0.713, 10.251, 23.372], [9.467, 3.882, 23.072], [7.716, 4.999, 23.353], [0.716, 1.117, 24.848], [4.211, 8.803, 24.892], [9.466, 1.278, 20.839], [4.214, 1.117, 24.847], [2.342, 2.919, 19.238], [5.879, 3.048, 19.219], [7.724, 2.57, 20.925], [2.571, 0.201, 19.255], [5.964, 9.141, 23.084], [7.717, 3.562, 24.886], [5.964, 1.168, 22.89], [5.962, 7.659, 24.463], [2.739, 8.142, 19.044], [9.506, 1.531, 17.412], [5.594, 5.428, 14.875], [4.213, 4.998, 23.355], [2.462, 9.137, 23.081], [7.866, 7.857, 20.522], [9.464, 1.163, 22.891], [0.713, 7.874, 20.596], [7.711, 6.364, 24.827], [4.048, 2.538, 17.332], [2.422, 1.513, 20.836], [0.503, 8.014, 17.807], [6.092, 2.809, 15.499], [4.212, 3.56, 24.888], [7.747, 3.995, 19.444], [4.266, 9.398, 19.58], [7.547, 9.437, 19.247], [4.276, 10.064, 17.271], [7.891, 3.054, 17.558], [7.635, 5.272, 21.194], [0.687, 0.421, 17.512], [0.798, 1.744, 13.136], [6.431, 5.59, 18.948], [8.036, 3.663, 15.48], [9.514, 6.647, 20.817], [0.415, 3.258, 17.192], [9.368, 0.624, 13.635], [9.59, 2.614, 19.257], [5.901, 0.337, 19.259], [2.636, 0.994, 17.09], [0.683, 2.598, 21.112], [5.826, 8.134, 16.293], [2.192, 3.988, 15.139], [9.068, 1.735, 15.458], [2.385, 6.892, 17.316], [7.821, 9.676, 13.945], [1.065, 3.696, 13.24], [8.032, 5.642, 16.265], [6.038, 1.728, 17.351], [4.177, 5.299, 17.335], [7.536, 9.286, 15.899], [5.915, 9.441, 12.933], [6.098, 6.202, 16.913], [0.793, 5.766, 16.506], [8.36, 1.799, 12.321], [4.272, 3.884, 15.614], [9.513, 6.642, 17.353]]}, "structure_after_r2SCAN": {"cell_angstrom": [10.5, 10.5, 30.0], "elements": "O Si O Si O O Si Si O Si O Si O O O O Si O O O O Si Si O O O Si O O O O O Si O O O O Si O O O O Si O O Si Si Si O O O Si O O Si O O O O O O Si Si O O O O O Si Si Si Si O Hf O O Hf O O O Hf Hf O O O Hf O Hf O Hf O O Hf O O O O Hf O O O O O Hf Hf O O Hf Hf O O Hf Hf O Hf O O Hf O O O O O O O O Hf O Hf O Hf O O O O O O Hf O O O Hf Hf Hf O O O O O O In In O In O O In O O O O In O In O In O In In In O O In In", "tags": "001110000111110001010111100110010101011101101011111100110110000000000011112222222112121111212222121111112121222222222121111222211122121211112111111111111111111111111111111111", "positions_angstrom": [[10.264, 2.8, 5.382], [2.263, 7.018, 6.926], [4.419, 5.158, 12.673], [5.682, 6.075, 13.207], [3.426, 8.189, 15.598], [3.798, 2.827, 8.171], [10.419, 5.594, 7.422], [8.931, 3.667, 5.89], [3.517, 6.931, 5.923], [0.962, 4.394, 15.689], [5.141, 1.63, 10.069], [3.85, 2.516, 9.74], [7.535, 1.139, 9.754], [3.191, 9.336, 10.202], [2.628, 7.058, 8.507], [5.298, 7.05, 7.747], [6.586, 6.3, 8.339], [5.511, 7.625, 13.062], [7.691, 7.498, 8.404], [8.752, 6.258, 10.469], [1.378, 5.684, 6.743], [1.902, 0.595, 13.717], [4.683, 9.17, 15.765], [9.6, 2.453, 9.953], [0.814, 10.392, 10.925], [4.754, 1.205, 6.23], [3.985, 2.627, 6.567], [6.05, 9.756, 10.84], [2.917, 0.101, 12.508], [5.816, 10.239, 8.2], [1.142, 0.468, 6.012], [10.316, 4.309, 14.499], [9.658, 3.0, 8.452], [0.712, 10.075, 14.1], [2.437, 2.69, 6.018], [1.865, 5.104, 11.778], [10.167, 6.987, 8.198], [7.456, 5.324, 10.888], [3.836, 3.951, 10.474], [7.049, 5.567, 12.437], [7.506, 3.908, 5.104], [1.125, 7.918, 10.323], [6.108, 0.371, 9.695], [3.308, 9.922, 7.322], [2.424, 5.634, 18.831], [5.055, 7.336, 6.16], [0.421, 9.306, 9.797], [9.025, 7.377, 9.293], [6.298, 5.777, 9.843], [5.304, 10.135, 14.617], [9.364, 8.885, 9.795], [3.42, 5.226, 11.384], [1.452, 8.335, 6.418], [1.031, 9.946, 8.418], [2.7, 7.77, 9.957], [2.644, 1.562, 10.262], [5.306, 8.948, 5.936], [3.584, 6.726, 10.799], [7.581, 3.733, 10.698], [5.923, 6.235, 5.294], [10.247, 4.506, 8.604], [1.723, 9.815, 6.997], [6.281, 4.722, 5.866], [6.855, 5.044, 7.355], [4.933, 3.802, 5.938], [8.547, 2.899, 7.273], [9.44, 5.187, 6.2], [0.447, 2.175, 7.867], [0.943, 2.064, 6.297], [4.836, 10.209, 6.894], [2.447, 0.111, 10.957], [8.212, 2.227, 10.748], [4.486, 5.503, 20.569], [1.067, 9.592, 18.898], [0.944, 6.557, 24.557], [0.939, 8.999, 24.618], [9.693, 2.611, 24.195], [2.69, 6.606, 22.598], [4.439, 6.556, 24.555], [2.691, 1.359, 22.614], [2.69, 7.852, 24.187], [4.238, 4.2, 18.934], [9.663, 10.568, 19.001], [9.69, 9.331, 22.805], [9.712, 5.491, 18.808], [6.192, 2.611, 24.196], [4.46, 0.27, 20.989], [6.123, 1.779, 20.574], [8.439, 8.406, 17.403], [6.269, 6.908, 20.383], [6.187, 6.61, 22.597], [2.811, 1.223, 14.869], [0.943, 5.193, 23.08], [2.69, 4.077, 22.798], [7.941, 8.999, 24.62], [0.941, 3.755, 24.614], [7.9, 0.224, 20.913], [9.69, 7.855, 24.188], [1.005, 5.447, 20.94], [4.448, 8.036, 20.786], [7.874, 0.465, 17.106], [6.074, 8.403, 18.915], [4.352, 2.806, 20.657], [2.702, 6.934, 20.44], [4.441, 10.445, 23.096], [0.952, 0.235, 20.899], [9.693, 6.607, 22.601], [0.889, 4.163, 19.305], [7.942, 10.447, 23.098], [6.192, 4.081, 22.801], [7.942, 1.313, 24.573], [2.691, 2.608, 24.196], [0.941, 10.445, 23.097], [9.694, 4.077, 22.796], [7.944, 5.193, 23.077], [0.944, 1.312, 24.573], [4.439, 8.997, 24.616], [9.686, 1.463, 20.571], [4.442, 1.311, 24.572], [2.547, 3.066, 18.95], [6.104, 3.233, 18.958], [7.946, 2.753, 20.663], [2.776, 0.352, 19.014], [6.192, 9.335, 22.808], [7.944, 3.756, 24.611], [6.191, 1.363, 22.614], [6.19, 7.853, 24.187], [2.968, 8.287, 18.779], [9.721, 1.698, 17.152], [5.731, 5.558, 14.754], [4.44, 5.193, 23.079], [2.69, 9.332, 22.805], [8.091, 8.043, 20.291], [9.692, 1.358, 22.615], [0.94, 8.058, 20.343], [7.939, 6.558, 24.551], [4.288, 2.668, 17.105], [2.635, 1.691, 20.568], [0.72, 8.166, 17.557], [6.291, 2.944, 15.23], [4.44, 3.754, 24.612], [7.971, 4.167, 19.18], [4.482, 9.558, 19.323], [7.766, 9.61, 19.009], [4.441, 10.157, 17.081], [8.102, 3.226, 17.284], [7.866, 5.456, 20.927], [0.898, 0.593, 17.267], [0.962, 1.788, 12.988], [6.664, 5.768, 18.7], [8.225, 3.812, 15.196], [9.742, 6.832, 20.536], [0.612, 3.43, 16.94], [9.564, 0.659, 13.467], [9.794, 2.796, 18.995], [6.12, 0.52, 18.979], [2.858, 1.156, 16.894], [0.898, 2.782, 20.84], [6.017, 8.254, 16.125], [2.366, 4.086, 14.875], [9.271, 1.877, 15.22], [2.588, 7.029, 17.054], [8.047, 9.69, 13.753], [1.195, 3.744, 12.991], [8.238, 5.796, 15.996], [6.278, 1.886, 17.077], [4.375, 5.404, 17.12], [7.716, 9.397, 15.706], [6.108, 9.533, 12.81], [6.306, 6.315, 16.691], [1.006, 5.92, 16.217], [8.372, 1.782, 12.266], [4.437, 3.977, 15.372], [9.734, 6.801, 17.052]]}, "run_times": ["melt and quench of 2 cells with the learned potential PET-MAD, 64 runs (174 atoms): 3,226 to 5,689 s each on 4 vCPUs (AMD EPYC, Intel Xeon).", "r²SCAN relaxation, 127 runs (174 atoms): 132 to 1,174 s each on 16 vCPUs (AMD EPYC, Intel Xeon).", "HSE06 single point, 4 runs (174 atoms): 539 to 1,012 s each on 16 vCPUs (AMD EPYC, Intel Xeon)."]}